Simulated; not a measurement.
{"formula": "MgZnS2", "space_group": "Pmc2_1", "property": "point defect", "of": {"defect": "interstitial Mg"}, "method": {"name": "HSE06 supercell at one k-point, with the atoms held where r²SCAN left them after a search in PBEsol, and corrected for its size", "program": "VASP 6.6.1, with our DFT code for the band gap and the permittivities, and pydefect 0.10.1 for the correction"}, "notes": ["Charges from +2 to −2 were calculated, in a supercell of 48 atoms whose images lie 10.1 Å apart. There, at one mean-value k-point, away from Γ, VASP relaxed eleven defect structures with PBEsol, and then, with r²SCAN, the best at each charge that the defect held. A relaxation stops, often at its first step in the second functional, once it is predicted to gain under 4 meV more in the first or 8 meV in the second, and that gain is counted. One that runs out of steps may have up to 50 meV left. The size correction (after Kumagai and Oba) uses a static permittivity of 7.1 to 7.6 by axis.", "The remaining notes are on the crystal's structure and ground state.", "The gap in r²SCAN is typically 20 to 30% too narrow, by our tests."], "caution": "Some of these results are doubtful; see the notes after them.", "structure": {"cell": {"a": 3.906, "b": 6.795, "c": 6.368}, "sites": [["Mg", "2a", 0, 0.1708, 0], ["Zn", "2b", 0.5, 0.336, 0.5], ["S", "2a", 0, 0.1737, 0.3853], ["S", "2b", 0.5, 0.3434, 0.8679]], "relaxed_in": "r²SCAN", "starting_structure": "a calculated one from the Alexandria database"}, "values": {"host_band_gap_eV": 3.88, "stable_charges": null, "transition_levels": null}, "ground_state": {"method": "r²SCAN", "program": "our DFT code", "energy_above_hull_meV_per_atom": 26, "magnetic_order": "none"}, "notes_on_the_results": {"notes": ["VASP then ran HSE06 on five of the defect's structures and on the perfect cell, with the atoms held. Those are the states that were stable in r²SCAN or might become so, and the hybrid hasn't tested any other charge. The valence-band top is the perfect cell's highest level, moved by r²SCAN's step from its k-point to the true top, and the gap of 3.9 eV is HSE06's by our DFT code.", "The study in r²SCAN has these doubts. At a charge of +1 the electron is loosely trapped. In our tests such ones came out up to 1.1 eV deeper than in HSE06, so that charge's energy and levels aren't settled. At a charge of 0 the search missed a lower structure, that of the next charge, so its energy and levels aren't settled. A charge more negative than 0 would be unusual for this defect, and isn't counted. Whether a charge more negative than +1 is stable isn't known, since that turns on an energy that this method can't give. The hybrid ran only on its structures, so a level beside a charge of 0 and −1 isn't settled here either.", "As the Fermi level rises through the gap, the defect's charge seems to go from +2 to −1. (+2/−1) isn't settled: at a charge of +1, the study in r²SCAN, with self-interaction taken out, traps its electron, and the hybrid binds it less than that study does, and by under 0.6 eV if at all, on a structure from that study. Whatever that state's energy, the charges +2 and 0 cross 3.31 eV above the valence-band top and 0.57 eV below the conduction-band bottom. The charge of −1 may not be stable at all, since the state at a charge of +1 may lie lower.", "Counting from the valence-band top, the study from r²SCAN's energies, in the same gap, has (+2/+1) at 2.99 eV; (+1/−1) at 3.18 eV. That study's energy at a charge of +1 isn't plain r²SCAN's, whose self-interaction tends to spread a carrier. The trapped electron's energy is taken from its orbital, as calculated in the same structure without that carrier. Not all of that study's levels are settled.", "At a charge of +2, it has 6 S at 2.52 to 2.75 Å, 2 Zn at 2.74 Å and 1 Mg at 2.85 Å. At a charge of −1, with one unpaired electron and 73% of the atoms' spin on two Zn and two S, it has 4 S at 2.46 to 2.50 Å and 1 Zn at 2.73 Å, and one Zn atom has moved 2.9 Å away from it.", "With self-interaction taken out, the study in r²SCAN traps an electron 0.89 eV from the conduction-band bottom, at a charge of +1. Methods can differ by half an eV or more on such a carrier, even on one structure.", "At a charge of −1 the defect has more electrons than its kind usually holds. The extra electrons may be trapped on the host's atoms beside it, and no run shows whether they would be lower if trapped far away.", "These further numbers aren't settled. A state at a charge of +1 isn't counted, since a carrier is bound less than in r²SCAN with its self-interaction taken out. If it is counted, then by HSE06's own states, at +2, +1, 0 and −1, (+2/−1) lies 0.67 eV below the conduction-band bottom, and the metastable (+2/+1) lies 0.43 eV below the conduction-band bottom.", "Only its likeliest places were calculated, so a lower one may have been missed. At a charge of −1 it has pushed one Zn so far that it may have taken that atom's site, and left that atom as the interstitial. The two may then cost less apart. Only the nearest neighbours are listed, so longer bonds may be left out.", "HSE06 often makes so wide a gap too narrow, by a few tenths of an eV or, in the widest, by over 2 eV, so levels may lie further from one edge or both than is given, and one just inside the true gap may be missed."], "on_the_method": {"known_error": "This sort of defect wasn't checked systematically, but donors' levels deeper than 0.1 eV were 0.3 eV from measured ones on average, and anion vacancies' 0.5 eV."}}, "run_times": {"this_property": ["Our DFT code, r²SCAN single point (8 atoms, 54 k-points): 7 s on 4 vCPUs (AMD EPYC).", "Our DFT code, HSE06 single point with band energies (8 atoms, 45 k-points, bands at 1 k-point): 25 s on 16 vCPUs (AMD EPYC).", "Our DFT code, r²SCAN single point with band energies (8 atoms, 128 k-points, bands at 4 k-points): 10 s on 4 vCPUs (AMD EPYC).", "Our DFT code, r²SCAN DFPT Γ-point phonons, permittivity and Born charges with their ground state (8 atoms, 54 k-points, further k-points of its own for the field's response): 44 s on 16 vCPUs (Intel Xeon).", "pydefect, finite-size charge corrections, 22 runs: 2 to 7 s each on 4 vCPUs (AMD EPYC), summing to 71 s.", "Its runs, timed or not, include those on the perfect crystal, and the semilocal search for the defect's structures."]}}